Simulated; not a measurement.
{"formula": "Dy2S3", "space_group": "Pnma", "property": "relaxed structure and ground state", "method": {"name": "revPBE", "program": "our DFT code", "in_general": "The crystal is relaxed with density functional theory in our DFT code, a plane-wave PAW code, using revPBE, a GGA functional, with spin. DFT starts from a learned potential's guess (PET-MAD or PET-OMat) where that lies near the starting structure, and from the starting structure too where the guess goes far. A few collinear magnetic orders are tried wherever a moment survives, and the relaxation keeps the starting symmetry unless such an order lowers it. All this is at 0 K, for perfectly ordered crystals, without zero-point energy, spin–orbit coupling, a Hubbard U or long-range dispersion forces.", "caveats": ["Holding 4f in the core can leave false steps in formation energy against La and Lu, which keep it in the valence. We haven't measured them in revPBE. A frozen 4f shell overstates the lanthanides' contraction. In our r²SCAN tests against measured cells, insulators' volumes were typically 2% too large with Pr or Nd and 1 to 2% too small with Dy to Tm, against 0.5% too large with Y, La or Lu.", "Our PAW files hold the 4f electrons of Dy in the core, as those of a trivalent ion, so its 4f moments and levels are left out unless a method treats that shell by name."]}, "notes": ["Dy is calculated as trivalent, with its 4f electrons held in the core, so their moment and levels are left out. Its PAW file is pslibrary's, regenerated by Quantum ESPRESSO 7.5's atomic code with an added f projector that was set by agreement with VASP.", "Holding 4f in the core can leave false steps in formation energy against La and Lu, which keep it in the valence. We haven't measured them in revPBE. A frozen 4f shell overstates the lanthanides' contraction. In our r²SCAN tests against measured cells, insulators' volumes were typically 2% too large with Pr or Nd and 1 to 2% too small with Dy to Tm, against 0.5% too large with Y, La or Lu."], "values": {"volume_Å3_per_atom": 22.12, "density_g_per_cm3": 6.32, "formation_energy_eV_per_atom": -1.997, "band_gap_eV": 0.85, "least_direct_gap_eV": 0.88, "magnetic_order_without_4f_moments": "none"}, "structure": {"cell": {"a": 7.387, "b": 3.911, "c": 15.313}, "sites": [["Dy", "4c", 0.1399, 0.25, 0.2052], ["Dy", "4c", 0.2665, 0.25, 0.9578], ["S", "4c", 0.012, 0.25, 0.393], ["S", "4c", 0.152, 0.25, 0.7818], ["S", "4c", 0.3775, 0.25, 0.5682]], "relaxed_in": "revPBE", "starting_structure": "a measured one from the Crystallography Open Database", "before_relaxation": {"space_group": "Pnma", "cell": {"a": 7.284, "b": 3.881, "c": 15.143}, "sites": [["Dy", "4c", 0.1406, 0.25, 0.2043], ["Dy", "4c", 0.2669, 0.25, 0.9571], ["S", "4c", 0.0093, 0.25, 0.3921], ["S", "4c", 0.1499, 0.25, 0.7816], ["S", "4c", 0.3754, 0.25, 0.567]]}}, "measured": ["Measured at an unlisted temperature: a = 7.284 Å, b = 3.881 Å and c = 15.143 Å (Meetsma et al., Acta Crystallographica C, 1991; COD 2000171). The relaxed volume is 3.4% larger. In the measured cell, the relaxed fractional coordinates put every atom within 0.03 Å of its measured place."], "notes_on_the_results": {"notes": ["Relaxed Dy₂S₃: space group Pnma, 20 atoms in the primitive cell, 22.12 Å³ per atom, 6.32 g/cm³", "Neighbours: Dy1 has 8 S at 2.75 to 3.13 Å. Dy2 has 7 S at 2.74 to 2.92 Å. S1 has 5 Dy at 2.74 to 3.13 Å. S2 has 5 Dy (2 at 2.75, 1 at 2.82 and 2 at 2.92 Å). S3 has 5 Dy (2 at 2.80, 2 at 2.87 and 1 at 2.90 Å). The shortest Dy–Dy distance is 3.90 Å.", "Formation energy: −1.997 eV per atom, from hcp Dy (space group P6_3/mmc) and orthorhombic S₈ (space group Fddd).", "Magnetism: no moments survive from a start with parallel spins. Dy's 4f moment is left out, since its 4f electrons are held in the core.", "Band gap (revPBE): 0.85 eV, indirect, from a point near k = (0.4, 0, 0) to Γ. The least direct gap is 0.88 eV, at Γ. Here k is in the reciprocal axes of the conventional cell."]}, "run_times": {"this_calculation": ["The learned potential PET-OMat, first guess at the structure, which DFT may not use (20 atoms): 9 s on 4 vCPUs (Intel Xeon).", "Our DFT code, revPBE single point, 3 runs (20 atoms): from 22 s (100 k-points) to 43 s (24 k-points, spin-polarised) on 4 vCPUs (Intel Xeon), summing to 91 s.", "Our DFT code, revPBE relaxation (20 atoms, 40 k-points, 7 steps): 2.3 min on 4 vCPUs (Intel Xeon).", "Our DFT code, revPBE single point with band energies (20 atoms, 48 k-points, bands at 87 k-points): 12 s on 16 vCPUs (AMD EPYC).", "Our DFT code, revPBE single point with band energies (20 atoms, 48 k-points, bands at 16 k-points): 28 s on 4 vCPUs (Intel Xeon).", "Together these used 21 vCPU-minutes."]}}